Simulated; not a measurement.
{"formula": "Zr6SnBi2", "space_group": "P-62m", "property": "orbital make-up of the electronic states", "method": {"name": "r²SCAN, with Löwdin's projections of the states", "program": "our DFT code", "known_error": "In our tests on 61 crystals, our DFT code and VASP agreed within 0.05 eV on a centre and 1 point on a share nine times in ten, but another choice of orbitals often changes a share by 10 to 60% of itself, and typically moves a centre by 0.1 eV, or by 0.3 for an early metal's d and 0.7 for a metal's p."}, "notes": ["Our DFT code projects the states on free atoms' orbitals, made orthogonal by Löwdin's method, and our own script averages over energy, so counts and shares are approximate.", "A shell's centre is the mean energy of the middle 80% of its filled states, over all its element's atoms, and its marks are the means around their 10% and 90% points. Its count includes its share of the bonds, so a formally empty shell has one too.", "Energies are from the Fermi level, and states are counted down to −17 eV. A shell may have gaps between its marks, so its centre is a mean and needn't be a level. Weight in a distant band can pull a mark far out, and the centre too.", "Densities of states are of both spins, and are converged to about 5%, except beside narrow peaks and in dips. Those at the Fermi level are averaged over about 0.1 eV, so beside a steep edge they take in its tail.", "The rest of the states lies in shells that aren't named, such as most elements' outer s, or in no orbital, as between the atoms. Most metals' empty p shells aren't projected on, so their neighbours' counts and shares take in part of that weight.", "These states are calculated without spin–orbit coupling, which would split Bi 6p and Sn 5p."], "values": {"filled_shells": {"Zr 4d": {"electrons_per_atom": 3.2, "centre_eV": -1.85, "lower_mark_eV": -4.8, "upper_mark_eV": -0.6}, "Sn 5s": {"electrons_per_atom": 1.3, "centre_eV": -8.45, "lower_mark_eV": -8.8, "upper_mark_eV": -6.5}, "Sn 5p": {"electrons_per_atom": 3.0, "centre_eV": -3.09, "lower_mark_eV": -4.6, "upper_mark_eV": -1.9}, "Bi 6s": {"electrons_per_atom": 1.6, "centre_eV": -12.04, "lower_mark_eV": -12.4, "upper_mark_eV": -11.0}, "Bi 6p": {"electrons_per_atom": 3.6, "centre_eV": -3.78, "lower_mark_eV": -5.1, "upper_mark_eV": -2.3}}, "states_at_the_fermi_level_per_eV_per_atom": 0.27, "mean_states_per_eV_per_atom_in_ranges_from_the_fermi_level": {"−1.5 to 0 eV": 0.97, "−0.3 to 0 eV": 0.27, "0 to 0.3 eV": 0.6, "0 to 1.5 eV": 0.86}, "shares_at_the_fermi_level_percent": {"Zr 4d": 89, "Bi 6p": 3, "Sn 5p": 1, "the rest": 6}, "states_at_the_fermi_level_per_eV_per_atom_of_its_element": {"Zr 4d": 0.36, "Sn 5s": 0.003, "Sn 5p": 0.033, "Bi 6s": 0.002, "Bi 6p": 0.036}}, "structure": {"cell": {"a": 7.765, "c": 4.088}, "sites": [["Zr", "3f", 0.4008, 0, 0], ["Zr", "3g", 0.7494, 0, 0.5], ["Sn", "1a", 0, 0, 0], ["Bi", "2d", "1/3", "2/3", 0.5]], "relaxed_in": "r²SCAN", "starting_structure": "a calculated one from the Alexandria database"}, "ground_state": {"method": "r²SCAN", "program": "our DFT code", "energy_above_hull_meV_per_atom": 9, "magnetic_order": "none"}, "repeats": [{"of": "the analysis of the shells", "report": ["Our own script projected VASP's r²SCAN states of our DFT code's structure on free atoms' orbitals, made orthogonal by Löwdin's method, so counts and shares are approximate.", "Filled states per atom, of the shells that this analysis covers, with their centre, and in brackets their mean energies around the 10% and the 90% mark: Zr 4d, 3.2 electrons at −1.86 eV (−4.85 to −0.64); Sn 5s, 1.2 electrons at −8.45 eV (−8.80 to −6.39); Sn 5p, 3.0 electrons at −3.08 eV (−4.64 to −1.88); Bi 6s, 1.5 electrons at −12.06 eV (−12.42 to −10.91); Bi 6p, 3.6 electrons at −3.78 eV (−5.07 to −2.27).", "Energies are from the Fermi level, and states are counted down to −17 eV. A shell may have gaps between its marks, and a little weight in a distant band can pull either one far out."]}, {"of": "the analysis of the Fermi level", "report": ["Our own script projected VASP's r²SCAN states of our DFT code's structure on free atoms' orbitals, made orthogonal by Löwdin's method, so counts and shares are approximate.", "States at the Fermi level, per eV and per atom of each element: Zr 4d 0.356, Sn 5s 0.003, Sn 5p 0.032, Bi 6s 0.002 and Bi 6p 0.036. So the states there are 89% Zr 4d, 1% Sn 5p, 3% Bi 6p and 6% in other orbitals.", "All the states, of both spins, per eV and atom: 0.267 at the Fermi level. Below it they average 0.271 over 0.3 eV and 0.978 over 1.5 eV, and above it 0.593 and 0.857.", "Within 1.5 eV of the Fermi level, and averaged over about 0.1 eV, that density is highest (1.99) at −1.40 eV, and stays above half of that from −1.53 to −0.83 eV, which reaches beyond those 1.5 eV. It is lowest (0.26) at −0.05 eV."]}], "notes_on_the_results": {"notes": ["Within 1.5 eV of the Fermi level the density of states, per eV and atom and averaged over about 0.1 eV, is highest (1.98) at −1.40 eV. It stays above half of that from −1.53 to −0.83 eV, which reaches beyond those 1.5 eV. Within 1.5 eV of the Fermi level it is lowest (0.26) at −0.05 eV."]}, "run_times": {"this_property": ["Our DFT code, r²SCAN single point with density of states (9 atoms, 324 k-points, 1,600-point k-mesh for the density of states): 31 s on 16 vCPUs (AMD EPYC)."]}}